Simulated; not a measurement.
{"formula": "Ba2MnMoO6", "space_group": "R-3m", "property": "magnetic ground state among collinear orders", "method": {"name": "r²SCAN+U (U = 1.7 eV on Mn and 2.7 eV on Mo)", "program": "dft", "known_error": "On oxides and halides with a U in our tests, it told rightly whether a magnet has a net moment or is an antiferromagnet in 158 of 184, missed measured ordered moments by 0.3 μB on average, and gave an order to 10 of 11 that really have none. Its competing phases and elements may have used any of our builds. Put on one zero, their energies agreed within 0.13 meV per atom in nine of ten, but about one magnetic run in fifty ended in another state."}, "notes": ["The moments are spins alone, and a site's is that within a sphere whose radius is about 0.4 of its atom's shortest bond.", "A label such as Mo1 counts that element's sites, in the structure's order.", "In our tests on oxides of divalent Mn or Ni, the gap in r²SCAN with a U was mostly too narrow, by up to 1.8 eV."], "caution": "Some of these results are doubtful; see the notes after them.", "values": {"magnetic_order": "antiferromagnetic", "kind_of_order_is_decided_in_this_method": true, "net_moment_μB_per_formula_unit": 0.0, "site_moments_μB": {"Mn": [4.0, -4.0], "Mo1": [0.04, -0.04], "Mo2": [0.07, -0.07]}, "list_of_orders": [{"order": "the ground state's order (spins opposed in 2/3 of the Mn–Mn pairs at 5.28 Å and none at 5.57 Å)", "energy_meV_per_magnetic_atom": -9.1}, {"order": "spins opposed in 2/3 of the Mn–Mn pairs at 5.28 Å and all at 5.57 Å", "energy_meV_per_magnetic_atom": -8.8}, {"order": "spins opposed in 1/3 of the Mn–Mn pairs at 5.28 Å and none at 5.57 Å", "energy_meV_per_magnetic_atom": -8.7}, {"order": "spins opposed in all of the Mn–Mn pairs at 5.28 Å and none at 5.57 Å", "energy_meV_per_magnetic_atom": -8.3}, {"order": "parallel spins", "energy_meV_per_magnetic_atom": 0}]}, "structure": {"cell": {"a": 5.856, "c": 28.857}, "sites": [["Ba", "6c", 0, 0, 0.1288], ["Ba", "6c", 0, 0, 0.2809], ["Mn", "6c", 0, 0, 0.4036], ["Mo", "3a", 0, 0, 0], ["Mo", "3b", 0, 0, 0.5], ["O", "18h", 0.154, 0.846, 0.0385], ["O", "18h", 0.1537, 0.8463, 0.4606]], "relaxed_in": "r²SCAN+U (U = 1.7 eV on Mn and 2.7 eV on Mo)", "starting_structure": "a calculated one from the Alexandria database"}, "ground_state": {"method": "r²SCAN+U", "program": "dft", "energy_above_hull_meV_per_atom": 52}, "notes_on_the_results": {"notes": ["By their coarse meshes of k-points, the list's energies can be several meV off.", "The crystal lies 52 meV per atom above another structure of this formula, a measured one (COD 7222334) in space group Fm-3m.", "Spins are opposed in 2/3 of the Mn–Mn pairs at 5.28 Å and in none at 5.57 Å. The spins form alternating (110) layers, 2.9 Å apart.", "This is the lowest state found from eight collinear starts. The list's distances and energies, per Mn, are from rougher runs with fewer k-points, on the structure relaxed from parallel spins. With the full k-points, and relaxed only where that promised a gain, this state lies 9.2 meV per Mn below parallel spins. Relaxing this order promised next to no gain, so its structure is the one to which the parallel start relaxed. In rougher runs, whose k-points may differ, another magnetic order lies only 1.6 meV per Mn above the one that is given, and has a gap in r²SCAN+U that is about 0.4 eV wider. The list leaves out further states, from −8.1 up."]}}